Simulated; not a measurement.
{"formula": "CeCrS3", "space_group": "Pnma", "property": "band gap", "method": {"name": "HSE06, without phonons or spin–orbit coupling", "program": "dft", "known_error": "In our tests on 44 magnetic insulators of 3d metals, HSE06 missed the measured gap, mostly an edge of absorption, by 0.7 eV on average, and was usually too wide."}, "notes": ["HSE06 can open a false gap in a magnetic chalcogenide, pnictide or intermetallic compound of V, Cr, Fe, Co or Ni that is really a metal, or make a real gap far too wide: in one of our tests three times the measured one.", "The remaining notes are on the crystal's structure and ground state.", "The measured crystal that matches it was made under high pressure, and may be only metastable at normal pressure.", "r²SCAN leaves the 4f electron of trivalent Ce at the Fermi level, which can make an insulator a metal. A partly filled 4f shell has several states in r²SCAN, and a calculation can end in one that is up to 0.1 eV per atom above the lowest.", "r²SCAN can choose the wrong magnetic order, or give one to a crystal that really has none."], "caution": "The crystal's structure or ground state is in some doubt; see the notes after the results.", "values": {"band_gap_eV": 0.97, "gap_type": "direct", "valence_top_at": "Γ", "conduction_bottom_at": "Γ", "least_direct_gap_eV": 0.97}, "structure": {"cell": {"a": 7.835, "b": 3.785, "c": 13.116}, "sites": [["Ce", "4c", 0.0868, 0.25, 0.1716], ["Cr", "4c", 0.3417, 0.25, 0.9475], ["S", "4c", 0.1963, 0.25, 0.7881], ["S", "4c", 0.3367, 0.25, 0.506], ["S", "4c", 0.4852, 0.25, 0.1073]], "relaxed_in": "r²SCAN", "starting_structure": "a measured one from the Crystallography Open Database"}, "ground_state": {"method": "r²SCAN", "program": "dft", "energy_above_hull_meV_per_atom": 0, "band_gap_eV": 0.27, "magnetic_order": "ferrimagnetic", "kind_of_order_is_decided_in_this_method": false}, "notes_on_the_results": {"notes": ["Both edges belong to the majority spin.", "The remaining notes are on the crystal's structure and ground state.", "The magnetic order is undecided, since the lowest states are too close to rank with confidence.", "Relaxing the crystal in its magnetic order failed or led to another order, so its structure is not its own minimum.", "A distortion to a lower symmetry shifts atoms by up to 0.02 Å, which is averaged out in the structure that is given."]}, "run_times": {"this_property": ["HSE06 single point with band energies, 3 runs (20 atoms, 24 k-points, spin-polarised): from 61 min to 3.0 h (both of those: bands at 5 k-points) on 16 vCPUs (AMD EPYC), summing to 6.6 h.", "PBEsol+U single point, 6 runs (20 atoms, 8 k-points, spin-polarised): 63 s to 6.2 min each on 4 vCPUs (AMD EPYC), summing to 12 min.", "PBEsol+U search for the lowest filling of the orbitals (20 atoms, 8 k-points, spin-polarised, light settings): 9.0 min on 4 vCPUs (AMD EPYC).", "Together these used 107 vCPU-hours."]}}